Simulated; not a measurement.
{"formula": "NiB", "space_group": "Cmcm", "property": "dilute substitutional solute", "of": {"solute": "Te"}, "method": {"name": "r²SCAN supercell, relaxed in a fixed cell and corrected for its strain", "program": "dft", "known_error": "In pure non-magnetic metals, plain r²SCAN missed 22 measured heats of solution by 0.13 eV on average and up to 0.5, 32 changes of volume by 0.6 Å³ and up to 3.8, with transition metals' the worst, and 18 bindings with a vacancy by 0.07 eV and up to 0.2, and all three heats at saturation were 0.3 to 0.7 eV too high; no compound was checked."}, "notes": ["One atom of Te took the place of one of B or Ni in a supercell of 96 atoms that repeats every 9.4 Å, and the atoms were relaxed in the fixed cell. Each of two unlike sites was calculated."], "values": {"replaces": "B", "heat_of_solution_from_its_element_eV": 7.25, "chemical_potential_of_the_replaced_atom_for_that_heat_from_its_element_eV": 0.0, "heat_of_solution_at_saturation_eV": 7.34, "change_of_volume_Å3_per_solute_atom": 21.1}, "structure": {"cell": {"a": 2.917, "b": 7.308, "c": 2.964}, "sites": [["Ni", "4c", 0, 0.1467, 0.25], ["B", "4c", 0, 0.432, 0.25]], "relaxed_in": "r²SCAN", "starting_structure": "a measured one from the Crystallography Open Database"}, "ground_state": {"method": "r²SCAN", "program": "dft", "energy_above_hull_meV_per_atom": 2, "magnetic_order": "none"}, "notes_on_the_results": {"notes": ["Its heat of solution on B is 7.25 eV, counted from trigonal Te (space group P3_121). That is for the growth of the host that favours the solute most, with a chemical potential, counted from the element at 0 K, of 0.00 eV for B, in equilibrium with elemental B. The heat would be 7.67 eV on Ni, in the growth that favours each. At saturation the heat on B is 7.34 eV, with chemical potentials, counted from the elements at 0 K, of −0.09 eV for Te and 0.00 eV for B, in equilibrium with elemental B, solid Ni₄B₃ from the Materials Project and solid NiTe₂ from the Materials Project. The higher the heat at saturation, the less dissolves.", "With the Te on B, relaxing moves the nearest atoms: 2 B by 0.32 Å outwards; 1 Ni by 0.34 Å outwards. The Te ends 0.15 Å off the site, and as nearest neighbours has 2 B at 2.19 Å and 7 Ni at 2.27 to 2.41 Å. By the cell's stress and the host's bulk modulus, each atom of Te would swell the crystal by 21.1 Å³, or 267% of a mean atom's volume. For the fixed cell's strain, 0.34 eV has been taken off its energy there. For a large misfit, larger cells changed the heats by up to 0.2 eV in our three tests, and may change them by more. This state has no moments, and no run started with one on the solute.", "On Ni the Te would change the volume by +15.5 Å³, and has 7 B at 2.21 to 2.39 Å and 4 Ni at 2.60 Å.", "No site between the atoms was calculated. Each cell was relaxed again after the Te had been pushed 0.3 Å off its place, so that no symmetry could hold it. That gained no more than 0.02 eV. A lower form may still have been missed. Zero-point motion and the entropy of vibrations are left out."]}, "run_times": {"this_property": ["Choice of a supercell: 3 s on 16 vCPUs (AMD EPYC).", "r²SCAN single point (4 atoms, 4,608 k-points): 18 s on 16 vCPUs (AMD EPYC).", "r²SCAN single point, 6 runs: from 11 s (4 atoms, 4,608 k-points) to 3.6 min (96 atoms, 192 k-points) on 16 vCPUs (AMD EPYC), summing to 9.2 min.", "r²SCAN relaxation in a fixed cell, 6 runs (96 atoms, 3×3×3 k-mesh): from 46 s (4 steps) to 2.0 min (5 steps) on 16 vCPUs (AMD EPYC), summing to 8.4 min.", "Together these used 4.8 vCPU-hours.", "Its runs, timed or not, include those on the perfect crystal, but not any shared ones behind its elements' energies and its competing phases."]}}